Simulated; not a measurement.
{"formula": "Y3SnSe2", "space_group": "C2/c", "property": "orbital make-up of the electronic states", "method": {"name": "r²SCAN+rVV10, with Löwdin's projections of the states", "program": "our DFT code", "known_error": "In our tests on 61 crystals, our DFT code and VASP agreed within 0.05 eV on a centre and 1 point on a share nine times in ten, but another choice of orbitals often changes a share by 10 to 60% of itself, and typically moves a centre by 0.1 eV, or by 0.3 for an early metal's d and 0.7 for a metal's p."}, "notes": ["Our DFT code projects the states on free atoms' orbitals, made orthogonal by Löwdin's method, and our own script averages over energy, so counts and shares are approximate.", "A shell's centre is the mean energy of the middle 80% of its filled states, over all its element's atoms, and its marks are the means around their 10% and 90% points. Its count includes its share of the bonds, so a formally empty shell has one too.", "Energies are from the Fermi level, and states are counted down to −17 eV. A shell may have gaps between its marks, so its centre is a mean and needn't be a level. Weight in a distant band can pull a mark far out, and the centre too.", "Densities of states are of both spins, and are converged to about 5%, except beside narrow peaks and in dips. Those at the Fermi level are averaged over about 0.1 eV, so beside a steep edge they take in its tail.", "The rest of the states lies in shells that aren't named, such as most elements' outer s, or in no orbital, as between the atoms. Most metals' empty p shells aren't projected on, so their neighbours' counts and shares take in part of that weight.", "The d shell of Y is wide enough to take in part of the neighbours' states, so its weight in the filled states and at the Fermi level can be too high.", "These states are calculated without spin–orbit coupling, which would split Se 4p and Sn 5p."], "structure": {"cell": {"a": 7.246, "b": 12.54, "c": 7.246, "beta": 109.45}, "sites": [["Y", "4c", 0.25, 0.25, 0], ["Y", "8f", 0.2438, 0.0851, 0.498], ["Sn", "4e", 0, 0.5822, 0.25], ["Se", "4e", 0, 0.2509, 0.25], ["Se", "4e", 0, 0.9167, 0.25]], "relaxed_in": "r²SCAN+rVV10", "starting_structure": "a calculated one from the Alexandria database"}, "values": {"filled_shells": {"Y 4d": {"electrons_per_atom": 2.0, "centre_eV": null, "lower_mark_eV": null, "upper_mark_eV": -0.7}, "Sn 5s": {"electrons_per_atom": 1.3, "centre_eV": -7.75, "lower_mark_eV": -8.2, "upper_mark_eV": -6.0}, "Sn 5p": {"electrons_per_atom": 3.2, "centre_eV": -2.01, "lower_mark_eV": -3.8, "upper_mark_eV": -1.2}, "Se 4p": {"electrons_per_atom": 4.6, "centre_eV": -4.87, "lower_mark_eV": -5.7, "upper_mark_eV": -3.9}}, "states_at_the_fermi_level_per_eV_per_atom": 0.27, "mean_states_per_eV_per_atom_in_ranges_from_the_fermi_level": {"−1.5 to 0 eV": 0.26, "−0.3 to 0 eV": 0.24, "0 to 0.3 eV": 0.35, "0 to 1.5 eV": 0.55}, "shares_at_the_fermi_level_percent": {"Y 4d": 79, "Sn 5p": 9, "Se 4p": 6, "the rest": 6}, "states_at_the_fermi_level_per_eV_per_atom_of_its_element": {"Y 4d": 0.43, "Sn 5s": 0.003, "Sn 5p": 0.15, "Se 4p": 0.051}}, "ground_state": {"method": "r²SCAN+rVV10", "program": "our DFT code", "energy_above_hull_meV_per_atom": 0, "magnetic_order": "none"}, "notes_on_the_results": {"notes": ["Part of Y 4d lies far down, among the s bands, which pull its lower mark down to −8.9 eV, and can pull its centre too, which comes out at −3.34 eV, so neither is given as a value.", "Within 1.5 eV of the Fermi level the density of states, per eV and atom and averaged over about 0.1 eV, is highest (0.87) at the upper end of that range. Within 1.5 eV of the Fermi level it is lowest (0.15) at −0.75 eV."]}, "run_times": {"this_property": ["Our DFT code, r²SCAN+rVV10 single point with density of states (12 atoms, 180 k-points, 1,210-point k-mesh for the density of states): 56 s on 16 vCPUs (AMD EPYC)."]}}